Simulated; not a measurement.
{"formula": "Sc2Pt2Ag", "space_group": "P4/mbm", "property": "relaxed structure and formation energy", "method": {"name": "r²SCAN", "program": "our DFT code", "known_error": "On alloys and other crystals with few anions or none in our tests, it missed measured formation enthalpies by 0.05 eV per atom and volumes by 1.5% on average. Its competing phases and elements may have used any of our builds. Put on one zero, their energies agreed within 0.13 meV per atom in nine of ten, but about one magnetic run in fifty ended in another state."}, "notes": ["A learned potential took the relaxation's first steps, and DFT finished it. No distortion of lower symmetry was looked for, except any that an order of spins or orbitals brings, so the crystal may be unstable against one.", "The values with spin–orbit coupling rest on a further run, with no atom moved. All the others leave it out. In our tests on six compounds, our DFT code and VASP differed by 0.01 eV per atom on average in the coupling's effect on the formation energy.", "The hull is built from a list of measured and predicted phases of these elements, in the same method. Most of those were relaxed by a learned potential and then loosely by DFT, which in a few left the potential's cell as it was.", "In our tests the cohesive energies of 22 transition metals missed by 0.4 eV per atom on average, and a compound carries its elements' errors in proportion.", "The states at the Fermi level are averaged over about 0.1 eV.", "The formation energy is relative to hcp Sc (ferromagnetic in r²SCAN, unlike the real metal; the moments lower that metal by about 40 meV per Sc atom), fcc Pt and fcc Ag.", "Our list of phases has no other structure of this formula, so none was compared."], "values": {"formation_energy_eV_per_atom": -1.002, "energy_above_hull_meV_per_atom": 54, "cohesive_energy_eV_per_atom": 5.46, "band_gap_eV": 0.0, "states_at_fermi_level_per_eV_per_atom": 0.64, "unenhanced_sommerfeld_coefficient_mJ_per_K2_per_mol_of_atoms": 1.52, "density_g_per_cm3": 10.55, "volume_Å3_per_atom": 18.52, "magnetic_order": "none", "formation_energy_with_spin_orbit_eV_per_atom": -0.979, "band_gap_with_spin_orbit_eV": 0.0, "states_at_fermi_level_with_spin_orbit_per_eV_per_atom": 0.67, "dimensions_of_bonding": 3, "is_polar": false, "nearest_neighbours_Å": {"Sc–Pt": 2.7, "Pt–Ag": 2.9}, "neighbours": {"Sc": "6 Pt (2 at 2.70 and 4 at 2.78 Å), 4 Ag at 3.25 Å and 3 Sc (2 at 3.32 and 1 at 3.44 Å)", "Pt": "6 Sc (2 at 2.70 and 4 at 2.78 Å), 1 Pt at 2.86 Å and 2 Ag at 2.90 Å", "Ag": "4 Pt at 2.90 Å, 8 Sc at 3.25 Å and 2 Ag at 3.32 Å"}, "lowest_mixture_of_other_formulas": [{"formula": "ScPt", "space_group": "Cmcm", "share_of_atoms": 0.8, "formation_energy_eV_per_atom": -1.32, "structure_is_from": "OQMD"}, {"formula": "Ag", "share_of_atoms": 0.2}], "energy_above_that_mixture_meV_per_atom": 54}, "structure": {"cell": {"a": 7.468, "c": 3.32}, "sites": [["Sc", "4g", 0.1627, 0.6627, 0], ["Pt", "4h", 0.3647, 0.8647, 0.5], ["Ag", "2b", 0, 0, 0.5]], "relaxed_in": "r²SCAN", "before_relaxation": {"source": "a calculated one from the Alexandria database", "space_group": "P4/mbm", "cell": {"a": 7.557, "c": 3.297}, "sites": [["Sc", "4g", 0.1633, 0.6633, 0], ["Pt", "4h", 0.3654, 0.8654, 0.5], ["Ag", "2b", 0, 0, 0.5]]}}, "notes_on_the_results": {"notes": ["The ScPt in the mixture lies 15 meV per atom below a measured form, which is in space group Pm-3m (COD 1523662).", "No lower state came from starting with parallel or opposed spins."]}, "run_times": {"relaxation_and_ground_state": ["The learned potential PET-MAD, first guess at the structure, which DFT may not use (10 atoms): 17 s on 4 vCPUs (AMD EPYC).", "Our DFT code, r²SCAN single point, 8 runs (10 atoms): from 10 s (192 k-points, light settings) to 28 s (192 k-points, spin-polarised, light settings) on 4 vCPUs (AMD EPYC), summing to 2.3 min.", "Our DFT code, r²SCAN single point, 3 runs (20 atoms, 96 k-points, spin-polarised, light settings): 10 to 16 s each on 16 vCPUs (AMD EPYC), summing to 38 s.", "Our DFT code, r²SCAN relaxation, 2 runs (10 atoms, 5 steps): 9 s (275 k-points) and 9 s (500 k-points) on 16 vCPUs (AMD EPYC).", "Our DFT code, r²SCAN single point with band energies (10 atoms, 252 k-points, bands at 140 k-points): 10 s on 16 vCPUs (AMD EPYC).", "Our DFT code, r²SCAN single point with density of states (10 atoms, 108 k-points, 864-point k-mesh for the density of states): 21 s on 4 vCPUs (AMD EPYC).", "Our DFT code, r²SCAN+SOC single point with density of states (10 atoms, 108 k-points, 864-point k-mesh for the density of states): 19 s on 16 vCPUs (AMD EPYC).", "Together these used 34 vCPU-minutes."]}}